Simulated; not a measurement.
{"material": "amorphous SiO₂/largely crystalline HfO₂ with an oxide layer of 50% Ag and 50% Mg", "family": "dipole layers between amorphous silica and largely crystalline hafnia", "design": {"dopant": "Mg", "codopant": "Ag", "share": 50}, "added_cations_1e14_per_cm2": {"Ag": 3.63, "Mg": 3.63}, "method": "Learned potentials made this structure. NEP89 quenched the two films, and PET-MAD relaxed them, and then, with every mass set to 25 u, melted the middle of the stack at 5000 K, held it at 3200 K for 4.5 ps, cooled it to 1400 K in 9 ps and then to 100 K, and relaxed it. r²SCAN at 500 eV (PAW, Γ point, dipole correction) then relaxed it for up to 12 steps, towards 0.12 eV/Å. Atoms tagged 0 stayed where the potentials put them, and those tagged 2 moved as one body. The undoped stacks' and crystalline oxides' values were calculated beforehand in the DFT code, with the same PAW files. A threshold shift is the vacuum step of a blank, which is the same stack with a layer of HfO₂, less this stack's.", "check_against_measurements": "This method missed its check: for six elements, differences between mean shifts were 0.32 V off, where 0.25 was allowed and predicting no change gives 0.44. That supports a large change's direction, and not its size. The other quantities are unchecked. No measured shift was compared for Ag.", "limits": "There is no silicon channel, gate metal or fixed charge, and the layer was put at the interface by hand. The potentials have no explicit long-range electrostatics. PET-MAD's energies favour large dipoles more than r²SCAN's do, so it probably exaggerates differences between layers. The slab's free faces can set its gap. The melt's height is fixed by an assumed volume for each oxide, which the added thickness mostly repeats.", "note": "This is one small glass. Its step scatters from glass to glass by 0.6 to 1.2 V, depending on the layer, so only the mean of many is a prediction. A state's shares are as the DFT code divides it among the atoms, and another division would give other shares.", "zero_of_the_shifts": "The blank only adds HfO₂ to HfO₂, which should shift nothing, yet its vacuum step lies 0.26 ± 0.05 V from that of the stack with no layer, for an unknown cause. So the zero of these shifts is unsure by about that much, and those from the blank were mostly more negative than the measured ones.", "threshold_shift_of_all_cells_V": {"mean": -0.776, "standard_error": 0.081, "cells": 123, "mean_from_the_stack_with_no_layer": -0.506}, "r2SCAN": {"vacuum_step_hafnia_less_silica_eV": -1.893, "slab_gap_eV": 2.825, "highest_filled_state_shares": {"O": 0.31, "Si": 0.02, "Hf": 0.01, "Mg": 0.01, "Ag": 0.66}, "lowest_empty_state_shares": {"O": 0.41, "Si": 0.01, "Hf": 0.53, "Mg": 0.0, "Ag": 0.04}, "threshold_shift_V": 0.617, "largest_force_left_eV_per_angstrom": 0.062, "dopants": {"Ag": {"effective_coordination_number": 3.32, "oxygen_bond_angstrom": 2.33, "share_of_its_oxygens_on_Si": 0.88, "share_of_its_oxygens_on_Hf": 0.31}, "Mg": {"effective_coordination_number": 4.18, "oxygen_bond_angstrom": 2.005, "share_of_its_oxygens_on_Si": 0.59, "share_of_its_oxygens_on_Hf": 0.59}}, "Si_O_Si_bridges": 40, "oxygens_on_one_Si": 16, "O_O_bonds": 0}, "structure_from_the_learned_potentials": {"cell_angstrom": [10.5, 10.5, 28.0], "elements": "O O O O O O Si O Si Si Si O O O O O Si Si Si O O O O O O Si Si Si O O O Si O O O O Si O O O O Si O O O O Si Si O O Si Si O O Si O O O O O Si Si Si Si O O O Si O O O Si O O Hf O O Hf Hf Hf O O O Hf O O O O Hf O O O Hf O O Hf O O O O Hf O Hf O O Hf O O O O O O Hf Hf Hf O Hf Hf O O O Hf Hf O Hf O O O Hf O Hf O O O O O O O O Hf Hf O O Hf Mg Mg Ag Mg Mg Ag O O Ag O O O Ag O", "tags": "01000110010010111010110110011101111010000110111101110000110000011010101022221112112112212212212122211122122221112211111112221112121121212122221111111111111111", "positions_angstrom": [[2.609, 7.785, 8.144], [9.155, 3.862, 12.653], [5.663, 5.964, 8.361], [4.306, 8.141, 6.196], [8.296, 1.01, 6.033], [7.22, 6.909, 12.504], [8.144, 10.291, 11.149], [8.242, 5.737, 7.356], [5.286, 4.387, 8.295], [9.925, 4.702, 11.575], [10.488, 8.053, 6.31], [6.395, 3.799, 7.286], [3.444, 2.838, 11.591], [2.153, 3.563, 5.576], [5.302, 3.699, 9.746], [1.061, 9.677, 9.524], [2.065, 5.704, 10.864], [8.825, 5.439, 5.87], [1.277, 8.125, 9.012], [3.838, 4.085, 7.633], [4.612, 1.163, 9.905], [3.362, 5.782, 11.74], [0.274, 1.742, 5.866], [6.041, 2.247, 11.779], [5.972, 8.173, 14.338], [6.728, 1.001, 6.363], [0.624, 3.317, 6.11], [1.6, 1.998, 15.319], [7.591, 6.943, 9.7], [9.522, 0.563, 10.65], [6.477, 1.127, 7.991], [5.693, 0.292, 9.124], [1.003, 5.035, 11.991], [6.876, 10.28, 10.144], [5.403, 0.843, 14.043], [6.797, 8.0, 7.38], [0.82, 3.53, 9.254], [1.538, 8.068, 5.792], [9.853, 0.628, 8.06], [2.889, 5.972, 6.121], [6.051, 10.086, 5.939], [2.32, 8.17, 15.639], [1.037, 1.924, 9.585], [4.785, 4.361, 5.216], [0.506, 0.744, 15.379], [1.988, 4.59, 9.661], [4.755, 2.548, 10.797], [0.164, 0.552, 9.452], [9.567, 6.902, 5.572], [10.0, 3.978, 10.103], [7.388, 7.44, 14.098], [8.12, 7.203, 11.2], [9.976, 4.324, 5.54], [4.895, 9.647, 8.261], [7.15, 6.618, 8.173], [6.222, 2.207, 5.379], [1.447, 2.876, 14.01], [1.403, 7.132, 10.305], [7.487, 4.775, 5.107], [0.604, 3.731, 7.665], [3.409, 4.463, 6.099], [5.507, 8.925, 6.942], [6.265, 3.812, 5.665], [6.59, 1.544, 13.114], [5.754, 7.045, 17.711], [0.049, 7.833, 7.962], [7.76, 0.496, 12.586], [2.859, 7.511, 6.561], [9.423, 6.252, 11.363], [9.984, 9.557, 5.961], [8.628, 8.753, 11.295], [9.77, 0.587, 6.454], [8.87, 3.621, 20.879], [1.877, 8.872, 20.886], [7.121, 10.285, 21.364], [3.621, 1.226, 22.893], [8.634, 7.12, 17.671], [3.733, 0.632, 17.344], [1.806, 3.499, 18.687], [5.372, 2.372, 22.467], [9.315, 9.761, 17.017], [3.28, 6.845, 15.653], [3.626, 8.917, 22.844], [10.477, 0.941, 17.481], [1.207, 2.627, 16.812], [1.874, 6.15, 21.076], [7.123, 6.476, 22.888], [6.951, 2.677, 14.245], [7.122, 5.035, 21.363], [1.873, 3.622, 20.882], [9.044, 4.648, 17.119], [5.376, 3.619, 20.88], [3.622, 10.284, 21.368], [7.384, 6.142, 15.143], [8.872, 8.87, 20.882], [7.218, 5.765, 17.078], [0.124, 6.476, 22.891], [5.371, 0.898, 21.079], [7.123, 1.227, 22.889], [0.116, 2.32, 19.035], [0.045, 6.114, 17.716], [4.142, 4.134, 14.345], [8.872, 2.373, 22.464], [3.624, 3.667, 22.838], [3.729, 4.761, 19.173], [1.875, 7.621, 22.468], [1.873, 0.899, 21.078], [0.122, 1.227, 22.891], [3.624, 6.474, 22.889], [0.07, 4.824, 19.241], [1.279, 7.866, 16.942], [3.468, 2.268, 18.619], [0.123, 10.286, 21.367], [3.623, 5.035, 21.362], [9.014, 8.781, 18.747], [5.452, 1.976, 17.067], [5.368, 3.331, 18.73], [3.825, 5.973, 17.388], [7.113, 4.772, 19.052], [3.463, 7.565, 18.612], [3.732, 10.006, 19.205], [5.373, 7.622, 22.464], [1.873, 2.372, 22.466], [0.122, 8.918, 22.842], [5.298, 8.703, 18.744], [5.376, 4.551, 16.962], [5.491, 9.971, 17.16], [8.872, 0.896, 21.076], [1.816, 8.828, 18.771], [5.371, 8.87, 20.88], [5.096, 2.744, 15.15], [7.167, 9.683, 19.135], [5.373, 6.147, 21.074], [0.196, 7.532, 19.137], [7.12, 8.918, 22.839], [1.834, 0.02, 17.658], [7.123, 3.669, 22.84], [3.225, 1.663, 15.6], [0.12, 3.669, 22.838], [0.122, 5.037, 21.364], [8.873, 7.622, 22.467], [8.874, 6.149, 21.076], [0.032, 10.092, 19.261], [8.755, 3.292, 18.766], [7.031, 0.811, 17.731], [2.78, 3.984, 12.95], [4.51, 6.654, 13.395], [5.115, 9.647, 15.052], [10.088, 9.354, 15.162], [10.36, 1.922, 12.649], [3.347, 9.414, 15.895], [1.267, 8.472, 14.475], [0.361, 7.54, 12.761], [7.004, 2.222, 19.165], [1.876, 5.166, 17.42], [8.731, 8.295, 14.299], [8.888, 3.984, 14.848], [8.679, 1.862, 17.309]]}, "structure_after_r2SCAN": {"cell_angstrom": [10.5, 10.5, 28.0], "elements": "O O O O O O Si O Si Si Si O O O O O Si Si Si O O O O O O Si Si Si O O O Si O O O O Si O O O O Si O O O O Si Si O O Si Si O O Si O O O O O Si Si Si Si O O O Si O O O Si O O Hf O O Hf Hf Hf O O O Hf O O O O Hf O O O Hf O O Hf O O O O Hf O Hf O O Hf O O O O O O Hf Hf Hf O Hf Hf O O O Hf Hf O Hf O O O Hf O Hf O O O O O O O O Hf Hf O O Hf Mg Mg Ag Mg Mg Ag O O Ag O O O Ag O", "tags": "01000110010010111010110110011101111010000110111101110000110000011010101022221112112112212212212122211122122221112211111112221112121121212122221111111111111111", "positions_angstrom": [[2.609, 7.785, 8.144], [9.15, 3.819, 12.574], [5.663, 5.964, 8.361], [4.306, 8.141, 6.196], [8.296, 1.01, 6.033], [7.172, 6.908, 12.398], [8.154, 10.296, 11.127], [8.242, 5.737, 7.356], [5.286, 4.387, 8.295], [9.915, 4.692, 11.524], [10.488, 8.053, 6.31], [6.395, 3.799, 7.286], [3.518, 2.826, 11.636], [2.153, 3.563, 5.576], [5.302, 3.714, 9.743], [1.078, 9.686, 9.51], [2.046, 5.709, 10.8], [8.825, 5.439, 5.87], [1.276, 8.137, 8.996], [3.838, 4.085, 7.633], [4.608, 1.165, 9.887], [3.353, 5.781, 11.661], [0.274, 1.742, 5.866], [6.131, 2.252, 11.673], [5.968, 8.209, 14.224], [6.728, 1.001, 6.363], [0.624, 3.317, 6.11], [1.564, 2.052, 15.112], [7.613, 6.964, 9.669], [9.532, 0.568, 10.63], [6.477, 1.127, 7.991], [5.695, 0.289, 9.118], [0.99, 5.044, 11.93], [6.875, 10.272, 10.141], [5.405, 0.894, 13.923], [6.797, 8.0, 7.38], [0.824, 3.518, 9.238], [1.538, 8.068, 5.792], [9.853, 0.628, 8.06], [2.889, 5.972, 6.121], [6.051, 10.086, 5.939], [2.266, 8.249, 15.405], [1.056, 1.919, 9.58], [4.785, 4.361, 5.216], [0.472, 0.798, 15.16], [1.995, 4.572, 9.633], [4.788, 2.545, 10.775], [0.176, 0.554, 9.437], [9.567, 6.902, 5.572], [9.993, 3.975, 10.057], [7.352, 7.432, 13.977], [8.136, 7.219, 11.154], [9.976, 4.324, 5.54], [4.895, 9.647, 8.261], [7.15, 6.618, 8.173], [6.222, 2.207, 5.379], [1.392, 2.954, 13.831], [1.379, 7.132, 10.274], [7.487, 4.775, 5.107], [0.604, 3.731, 7.665], [3.409, 4.463, 6.099], [5.507, 8.925, 6.942], [6.265, 3.812, 5.665], [6.62, 1.584, 13.043], [5.698, 7.059, 17.488], [0.049, 7.833, 7.962], [7.796, 0.508, 12.572], [2.859, 7.511, 6.561], [9.411, 6.242, 11.333], [9.984, 9.557, 5.961], [8.651, 8.762, 11.27], [9.77, 0.587, 6.454], [8.82, 3.645, 20.626], [1.827, 8.896, 20.633], [7.07, 10.31, 21.112], [3.57, 1.25, 22.64], [8.574, 7.149, 17.456], [3.689, 0.666, 17.108], [1.756, 3.548, 18.44], [5.322, 2.397, 22.214], [9.256, 9.81, 16.777], [3.208, 6.918, 15.418], [3.575, 8.941, 22.591], [10.427, 0.985, 17.252], [1.163, 2.678, 16.6], [1.823, 6.174, 20.824], [7.073, 6.501, 22.636], [6.922, 2.761, 14.145], [7.072, 5.06, 21.11], [1.822, 3.646, 20.629], [9.004, 4.68, 16.912], [5.325, 3.643, 20.627], [3.571, 10.309, 21.115], [7.307, 6.106, 14.964], [8.822, 8.894, 20.63], [7.168, 5.785, 16.891], [0.073, 6.5, 22.638], [5.32, 0.923, 20.826], [7.072, 1.251, 22.636], [0.069, 2.358, 18.806], [-0.002, 6.16, 17.477], [4.05, 4.27, 14.314], [8.821, 2.398, 22.211], [3.573, 3.692, 22.585], [3.683, 4.811, 18.92], [1.824, 7.645, 22.216], [1.822, 0.924, 20.825], [0.071, 1.252, 22.638], [3.574, 6.499, 22.636], [0.028, 4.869, 18.998], [1.201, 7.94, 16.68], [3.409, 2.316, 18.392], [0.072, 10.311, 21.114], [3.572, 5.06, 21.11], [8.957, 8.82, 18.491], [5.397, 1.992, 16.872], [5.313, 3.351, 18.505], [3.78, 5.999, 17.106], [7.069, 4.799, 18.838], [3.401, 7.611, 18.308], [3.685, 10.033, 18.962], [5.323, 7.646, 22.212], [1.822, 2.397, 22.214], [0.071, 8.942, 22.589], [5.243, 8.731, 18.491], [5.351, 4.549, 16.738], [5.448, 9.995, 16.931], [8.822, 0.921, 20.823], [1.767, 8.869, 18.512], [5.32, 8.894, 20.627], [5.056, 2.852, 15.002], [7.116, 9.718, 18.896], [5.323, 6.172, 20.821], [0.151, 7.577, 18.888], [7.07, 8.943, 22.586], [1.785, 0.078, 17.444], [7.072, 3.694, 22.588], [3.182, 1.718, 15.384], [0.069, 3.693, 22.585], [0.072, 5.061, 21.111], [8.823, 7.646, 22.215], [8.823, 6.173, 20.824], [-0.029, 10.131, 19.014], [8.714, 3.317, 18.532], [6.989, 0.844, 17.481], [2.764, 4.061, 12.861], [4.535, 6.725, 13.206], [5.077, 9.694, 14.854], [10.042, 9.411, 14.934], [10.382, 1.841, 12.531], [3.297, 9.478, 15.695], [1.253, 8.608, 14.226], [0.354, 7.471, 12.686], [6.96, 2.251, 18.932], [1.826, 5.219, 17.174], [8.722, 8.23, 14.189], [8.957, 4.022, 14.71], [8.634, 1.904, 17.076]]}, "run_times": ["melt and quench of 2 cells with the learned potential PET-MAD, 64 runs (158 atoms): 2,712 to 5,168 s each on 4 vCPUs (AMD EPYC, Intel Xeon).", "r²SCAN relaxation, 124 runs (158 atoms): 103 to 993 s each on 16 vCPUs (AMD EPYC, Intel Xeon).", "HSE06 single point, 3 runs (158 atoms): 887 to 1,082 s each on 16 vCPUs (Intel Xeon)."]}